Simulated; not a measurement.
{"formula": "Mo12NiSi3", "space_group": "Pmmm", "property": "relaxed structure and formation energy", "method": {"name": "r²SCAN", "program": "dft", "known_error": "On alloys and other crystals with few anions or none in our tests, it missed measured formation enthalpies by 0.05 eV per atom and volumes by 1.5% on average. Its competing phases and elements may have used any of our builds. Put on one zero, their energies agreed within 0.13 meV per atom in nine of ten, but about one magnetic run in fifty ended in another state."}, "notes": ["A learned potential took the relaxation's first steps, and DFT finished it. No distortion of lower symmetry was looked for, except any that an order of spins or orbitals brings, so the crystal may be unstable against one.", "The hull is built from a list of measured and predicted phases of these elements, in the same method. Most of those were relaxed by a learned potential and then loosely by DFT, which in a few left the potential's cell as it was.", "In our tests the cohesive energies of 22 transition metals missed by 0.4 eV per atom on average, and a compound carries its elements' errors in proportion.", "The states at the Fermi level are averaged over about 0.1 eV.", "A label such as Mo1 counts that element's sites, in the structure's order.", "The formation energy is relative to bcc Mo, ferromagnetic fcc Ni and diamond Si.", "Our list of phases has no other structure of this formula, so none was compared.", "The relaxed crystal is itself among the listed phases, one from the Materials Project."], "structure": {"cell": {"a": 4.877, "b": 4.878, "c": 9.762}, "sites": [["Mo", "2m", 0, 0.2471, 0], ["Mo", "2n", 0, 0.2513, 0.5], ["Mo", "2s", 0.5, 0, 0.1256], ["Mo", "2s", 0.5, 0, 0.3752], ["Mo", "4x", 0.2492, 0.5, 0.249], ["Ni", "1f", 0.5, 0.5, 0], ["Si", "1h", 0.5, 0.5, 0.5], ["Si", "2q", 0, 0, 0.2496]], "relaxed_in": "r²SCAN", "before_relaxation": {"source": "a calculated one from the Materials Project", "space_group": "Pmmm", "cell": {"a": 4.923, "b": 4.925, "c": 9.855}, "sites": [["Mo", "2m", 0, 0.2498, 0], ["Mo", "2n", 0, 0.2507, 0.5], ["Mo", "2s", 0.5, 0, 0.1254], ["Mo", "2s", 0.5, 0, 0.3756], ["Mo", "4x", 0.2497, 0.5, 0.2495], ["Ni", "1f", 0.5, 0.5, 0], ["Si", "1h", 0.5, 0.5, 0.5], ["Si", "2q", 0, 0, 0.25]]}}, "values": {"formation_energy_eV_per_atom": -0.245, "energy_above_hull_meV_per_atom": 18, "cohesive_energy_eV_per_atom": 5.63, "band_gap_eV": 0.0, "states_at_fermi_level_per_eV_per_atom": 0.45, "unenhanced_sommerfeld_coefficient_mJ_per_K2_per_mol_of_atoms": 1.06, "density_g_per_cm3": 9.26, "volume_Å3_per_atom": 14.51, "magnetic_order": "none", "dimensions_of_bonding": 3, "is_polar": false, "nearest_neighbours_Å": {"Mo–Mo": 2.41, "Mo–Ni": 2.72, "Mo–Si": 2.72}, "neighbours": {"Mo1 and Mo3": "10 Mo (2 at 2.41 to 2.47 and 8 at 2.98 Å), 2 Si at 2.72 Å and 2 Ni at 2.73 Å", "Mo2 and Mo4": "10 Mo (2 at 2.43 to 2.45 and 8 at 2.99 Å) and 4 Si at 2.72 to 2.73 Å", "Mo5": "10 Mo (2 at 2.43 to 2.45 and 8 at 2.98 to 2.99 Å), 1 Ni at 2.72 Å and 3 Si (2 at 2.72 and 1 at 2.74 Å)", "Ni": "12 Mo (4 at 2.72 and 8 at 2.73 Å) [icosahedron]", "Si1 and Si2": "12 Mo at 2.72 to 2.74 Å [icosahedron]"}, "lowest_mixture_of_other_formulas": [{"formula": "Mo3Si", "space_group": "Pm-3n", "share_of_atoms": 0.667, "formation_energy_eV_per_atom": -0.329, "structure_is_from": "the Materials Project"}, {"formula": "Mo", "share_of_atoms": 0.208}, {"formula": "Mo2Ni3Si", "space_group": "R-3m", "share_of_atoms": 0.125, "formation_energy_eV_per_atom": -0.351, "structure_is_from": "our own calculations"}], "energy_above_that_mixture_meV_per_atom": 18}, "notes_on_the_results": {"notes": ["No lower state came from starting with parallel or opposed spins."]}, "run_times": {"relaxation_and_ground_state": ["The learned potential PET-OMat, first guess at the structure, which DFT may not use (16 atoms): 8 s on 4 vCPUs (AMD EPYC).", "r²SCAN single point, 11 runs: from 10 s (16 atoms, 144 k-points, light settings) to 2.8 min (32 atoms, 75 k-points, spin-polarised, light settings) on 4 vCPUs, summing to 8.8 min.", "r²SCAN single point, 2 runs (32 atoms, 72 k-points, spin-polarised, light settings): 15 to 17 s each on 16 vCPUs (AMD EPYC).", "r²SCAN relaxation (16 atoms, 180 k-points, 5 steps): 20 s on 4 vCPUs (AMD EPYC 9R45).", "r²SCAN single point with band energies (16 atoms, 180 k-points, bands at 195 k-points): 81 s on 4 vCPUs (Intel Xeon Platinum 8259CL).", "Together these used 51 vCPU-minutes."]}}